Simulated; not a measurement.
{"formula": "ZrSb(PO4)3", "space_group": "R3c", "property": "electric field gradients and quadrupole couplings", "method": {"name": "r²SCAN", "program": "dft", "known_error": "In our tests on 74 crystals, 83 quadrupole couplings of various elements lay typically 10% from the measured ones, and within 25% four times in five, though small ones can be far off."}, "notes": ["The gradients are for atoms at rest. Vzz is the tensor's principal value of largest size. A coupling is the size of eQVzz/h, for the isotope's tabulated quadrupole moment Q (Stone, IAEA, INDC(NDS)-0833, 2021). A site's number counts its element's sites in the structure's order.", "Spin–orbit coupling is left out, which can move the gradients at and beside Sb. In our tests it moved some heavy elements' by next to nothing, and Bi's in Bi₂Se₃ by over half.", "The remaining notes are on the crystal's structure and ground state.", "The gap in r²SCAN is typically 20 to 30% too narrow, by our tests."], "values": {"sites": {"Zr": {"Vzz_1e21_V_per_m2": 5.04, "asymmetry": 0.0, "isotope": "91Zr", "quadrupole_coupling_size_MHz": 21.4, "highest_NQR_line_MHz": 6.43}, "Sb": {"Vzz_1e21_V_per_m2": -0.44, "asymmetry": 0.0, "Vzz_axis": "along c", "isotope": "121Sb", "quadrupole_coupling_size_MHz": 5.81, "highest_NQR_line_MHz": 1.74}, "P": {"Vzz_1e21_V_per_m2": -2.63, "asymmetry": 0.62}, "O1": {"Vzz_1e21_V_per_m2": 9.26, "asymmetry": 0.13, "isotope": "17O", "quadrupole_coupling_size_MHz": 5.73, "highest_NQR_line_MHz": 1.71}, "O2": {"Vzz_1e21_V_per_m2": 13.8, "asymmetry": 0.32, "isotope": "17O", "quadrupole_coupling_size_MHz": 8.55, "highest_NQR_line_MHz": 2.52}, "O3": {"Vzz_1e21_V_per_m2": 9.38, "asymmetry": 0.1, "isotope": "17O", "quadrupole_coupling_size_MHz": 5.8, "highest_NQR_line_MHz": 1.74}, "O4": {"Vzz_1e21_V_per_m2": 14.2, "asymmetry": 0.23, "isotope": "17O", "quadrupole_coupling_size_MHz": 8.79, "highest_NQR_line_MHz": 2.61}}}, "structure": {"cell": {"a": 8.722, "c": 22.303}, "sites": [["Zr", "6a", 0, 0, 0.0009], ["Sb", "6a", 0, 0, 0.2173], ["P", "18b", 0.0627, 0.3733, 0.2795], ["O", "18b", 0.0122, 0.1914, 0.5583], ["O", "18b", 0.0592, 0.1956, 0.2725], ["O", "18b", 0.1318, 0.4555, 0.6232], ["O", "18b", 0.1815, 0.4547, 0.336]], "relaxed_in": "r²SCAN", "starting_structure": "a guess, made by putting other elements into another crystal's structure, and relaxing or resizing it with learned potentials"}, "ground_state": {"method": "r²SCAN", "program": "dft", "energy_above_hull_meV_per_atom": 3, "magnetic_order": "none"}, "notes_on_the_results": {"notes": ["By Löwdin's projections, Sb's p orbital along the axis of Vzz holds 0.55 electrons, and the two across it 0.55 each on average. These counts move charge from anions to cations, so they compare only between sites with like neighbours, and to about 0.03 electron. In our tests an imbalance of under 0.2 electron followed the gradient poorly."]}, "run_times": {"this_property": ["r²SCAN single point with electric field gradients (34 atoms, 108 k-points): 17 s on 16 vCPUs (AMD EPYC).", "r²SCAN single point (34 atoms, 108 k-points): 23 s on 16 vCPUs (AMD EPYC).", "Together these used 11 vCPU-minutes."]}}